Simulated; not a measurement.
{"fragment": "Al(CH3CH(CH2)CH3)2Cp", "formula": "AlC13H23", "abbreviations": {"CH3CH(CH2)CH3": "isobutyl, C4H9", "Cp": "cyclopentadienyl, C5H5"}, "face": "Al₃Sc(111)", "about": "Part of a network of reactions for the thermal atomic layer deposition of Al3Sc on itself. The slab was cut from the crystal at rev-vdW-DF2's lattice (a = 4.094 Å), and is 7.3 Å thick, with its lowest 50% of atoms held and Al and Sc outermost. In rev-vdW-DF2 it had the lowest surface energy of 9 endings of 5 low-index faces that aren't polar, each in its smallest cell, at chemical potentials midway between those of the film's equilibria with its two neighbouring solids. In rev-vdW-DF2's tests of this slab with Cl, CO and an adatom, a finer k-mesh than the energies' moved an energy of adsorption by up to 0.03 eV (2.3%), a wider cell (where the site was the same) by 0.04 eV (2.8%), and more held layers by 0.11 eV (7.6%), where the percentages are of those energies' mean size.", "method": "Plane-wave PAW DFT. rev-vdW-DF2 made the structures and vibrations, from starts that learned potentials proposed, and r²SCAN+rVV10, optB88-vdW and RPBE are single points on those structures. optB88-vdW is close kin to rev-vdW-DF2, so their agreement shows little, and RPBE has no dispersion, so it binds large fragments too weakly. A star marks what is adsorbed. Each fragment is alone in its cell on a clean face, where a film that grows is crowded and rough. Energies are electronic, with no zero-point energy unless they say so. The slab is Al84Sc28, with its lowest 56 atoms held, in a cell of 2.03 nm² by 27.5 Å, with a dipole correction. Its k-mesh is 2×2 shifted for structures and 2×2 shifted for energies, which are extrapolated from a Gaussian smearing of 0.2 eV. Each energy had a search for lower electronic states. rev-vdW-DF2's also tested for a magnet, and the other methods have spin only where it found one. Free molecules and solids were relaxed in rev-vdW-DF2 too, in cells and meshes of their own, and each method has one cutoff for them and the slab. Atoms count as bonded within 1.22 times the sum of their covalent radii plus 0.1 Å, and hollows of different stacking aren't told apart. Wavenumbers are with the slab held still, so by the reduced mass the stretch of a bond to one of its atoms is too low, by up to about half where that atom is much the lighter.", "search": "The learned potential PET-MAD relaxed 112 starts, which were made by docking it at random sites. It then tried 96 changes to the lowest. Another learned potential relaxed 144 more starts. DFT relaxed 4 of the proposed structures.", "known_errors": ["Against 9 binding energies of H, O and small molecules on Ru, Rh and Ir, derived from measurements, the mean absolute error was 0.33 eV (29% of the mean size) in rev-vdW-DF2, 0.49 (43%) in r²SCAN+rVV10, 0.33 (29%) in optB88-vdW and 0.29 (25%) in RPBE. In rev-vdW-DF2, all of them were too strong. RPBE's error is mostly that of NH₃ and two alkanes, which it binds too weakly or not at all. In rev-vdW-DF2, 7 differences between them of over 0.2 eV (0.61 on average) were 25% off, and 100% had the right sign. So rev-vdW-DF2 missed our pass mark (0.2 eV and 25%, with differences under 50% off and 85% right in sign). Trends between faces are barely tested. No measured case had a halogen, a precursor or a large ligand, or was on Mo or a compound.", "In all 26 whole reactions that were checked against tabulated enthalpies (of metal halides, carbonyls and RuO₄), all four methods put the way from the gaseous precursor to the film too far uphill, by a mean 1.6 to 1.9 eV a molecule (47% to 57% of the mean size). Their spread doesn't show this error, and how it's shared among the steps is unknown.", "A random 75 early fragments were searched again, about three times as hard and from another seed. In rev-vdW-DF2 that found a state over 0.1 eV lower (3% of a mean formation energy) in 6 of them, by at most 0.8 eV. The larger ones among them had had about 50 to 65 starts on PET-MAD, where later ones have 112."], "first_starts_that_became_something_else_on_PET-MAD": {"Al(cyclo[CCHCHCHCH])(CH3CH(CH2)CH3)2* + H*": 1, "Al(CH3CH(CH2)CH3)(Cp)* + CH3CH(CH2)CH3*": 1, "Al(CH3CH(CH3)CH2CHCHCHCHCH)(CH3CH(CH2)CH3)*": 1}, "adsorption_energy_eV": {"reaction": "Al(CH3CH(CH2)CH3)2Cp(g) → Al(CH3CH(CH2)CH3)2(Cp)*", "rev-vdW-DF2": -1.58, "r²SCAN+rVV10": -1.59, "optB88-vdW": -1.68, "RPBE": 0.41, "range": "2.09 eV, 159% of their mean size (0.10 eV without RPBE)", "signs": "differ, but only by RPBE's"}, "formation_energy_eV": {"reaction": "Al(solid) + 13 CH4(g) → Al(CH3CH(CH2)CH3)2(Cp)* + 14.5 H2(g)", "rev-vdW-DF2": 9.31, "r²SCAN+rVV10": 10.67, "optB88-vdW": 8.99, "RPBE": 13.27, "range": "4.28 eV, 41% of their mean size (1.68 eV without RPBE)", "signs": "agree"}, "desorption": {"about": "Whole, by detailed balance with an ideal gas, assuming that every collision sticks with no barrier, on 15 sites a nm². It may react sooner. The adsorbate's atoms vibrate harmonically on a rigid slab, with imaginary modes and those under 50 cm⁻¹ raised to that, which understates the entropy of what is loosely bound.", "°C": [200, 300, 400], "rev-vdW-DF2_zero_point_change_on_adsorbing_eV": -0.04, "free_energy_of_adsorption_at_10_Pa_eV": {"rev-vdW-DF2": [-0.08, 0.23, 0.54], "r²SCAN+rVV10": [-0.09, 0.22, 0.53], "optB88-vdW": [-0.18, 0.14, 0.45]}, "log10_rate_constant_per_s": {"rev-vdW-DF2": [2.9, 5.8, 7.7], "r²SCAN+rVV10": [2.8, 5.7, 7.7], "optB88-vdW": [1.9, 4.9, 7.0], "range": [1.0, 0.9, 0.7]}, "unbound_at_this_structure_or_too_weakly_bound_for_a_rate_in": ["RPBE"]}, "in_rev-vdW-DF2": {"bonded": "Al to 2 Al and 1 Sc; C to 1 Sc (×2); H to 1 Sc", "bonds_to_the_slab_Å": {"Al1–Al(s)": [2.8, 2.94], "Al1–Sc(s)": [3.01], "C2–Sc(s)": [2.76], "H3–Sc(s)": [2.19], "C28–Sc(s)": [2.54]}, "own_bonds_Å": {"Al1–C2": 2.05, "C2–C5": 1.55, "C5–C7": 1.53, "C5–C11": 1.53, "Al1–C15": 2.02, "C15–C18": 1.54, "C18–C20": 1.54, "C18–C24": 1.53, "C28–C30": 1.44, "C30–C32": 1.39, "Al1–C34": 2.21, "C32–C34": 1.44, "C28–C36": 1.4, "C34–C36": 1.45}, "bader_charge_e": -0.61, "bader_charges_e": {"Al1": 1.68, "C2": -0.69, "C5": 0.09, "C7": 0.01, "C11": 0.02, "C15": -0.64, "C18": 0.09, "C20": 0.03, "C24": -0.03, "C28": -0.21, "C30": -0.11, "C32": -0.05, "C34": -0.43, "C36": -0.08}, "work_function_eV": {"clean": 4.43, "with_it": 4.12}, "d_band_centre_of_the_bonded_atoms_when_clean_eV": 1.96, "largest_move_of_a_slab_atom_Å": 0.19, "wavenumbers_cm-1": "41 42 53 63 70 82 92 94 96 104 114 116 146 152 172 184 216 224 238 243 251 277 284 321 344 367 381 406 418 555 578 594 605 608 616 699 721 750 801 813 818 819 859 865 898 918 922 925 940 942 964 987 1005 1007 1023 1048 1049 1059 1102 1142 1145 1155 1170 1192 1217 1243 1290 1292 1301 1303 1310 1317 1338 1348 1357 1359 1366 1384 1398 1409 1425 1432 1436 1438 1444 1444 1449 1461 2677 2801 2863 2868 2877 2890 2914 2915 2916 2921 2926 2976 2985 2987 2989 2992 2992 2997 3002 3004 3100 3120 3125", "poses_and_their_eV_above_it_on_the_structures_mesh": [["Al to 2 Al and 1 Sc; C to 1 Sc (×2); H to 1 Sc", 0.0], ["Al to 2 Al and 1 Sc; H to 1 Sc; C to 1 Al; C to 1 Sc", 0.02], ["Al to 2 Al and 1 Sc; C to 1 Sc (×2); H to 1 Sc", 0.04]], "structure_Å": "Al1 0.00 0.00 2.30; C2 -1.11 1.67 2.70; H3 -1.36 2.46 1.95; H4 -2.11 1.24 2.91; C5 -0.66 2.48 3.94; H6 -0.40 1.77 4.75; C7 0.56 3.35 3.65; H8 0.90 3.87 4.56; H9 1.41 2.77 3.26; H10 0.31 4.13 2.90; C11 -1.82 3.35 4.45; H12 -2.12 4.08 3.68; H13 -2.70 2.74 4.71; H14 -1.52 3.93 5.35; C15 1.71 -0.01 3.38; H16 2.46 0.63 2.86; H17 1.40 0.59 4.26; C18 2.43 -1.26 3.92; H19 1.68 -1.94 4.35; C20 3.40 -0.88 5.05; H21 2.88 -0.37 5.87; H22 4.17 -0.19 4.67; H23 3.91 -1.77 5.46; C24 3.19 -2.03 2.84; H25 3.70 -2.92 3.26; H26 2.49 -2.39 2.06; H27 3.97 -1.38 2.39; C28 -1.85 -3.65 2.54; H29 -1.88 -4.73 2.33; C30 -3.01 -2.81 2.75; H31 -4.05 -3.12 2.65; C32 -2.57 -1.59 3.25; H33 -3.20 -0.76 3.55; C34 -1.13 -1.61 3.33; H35 -0.62 -1.14 4.18; C36 -0.71 -2.93 2.90; H37 0.30 -3.33 2.95; Sc(s) -0.77 1.74 -0.03; Al(s) -1.32 -1.05 -0.11; Al(s) 1.44 -0.11 -0.09; Sc(s) -1.85 -3.91 0.00"}, "run_times": ["a search for a fragment's poses with the learned potential PET-MAD (149 atoms): 2,561 s on 16 vCPUs (Intel Xeon).", "relaxations with a learned potential, and not DFT (149 atoms): 24 s on one shared H100.", "rev-vdW-DF2 relaxation of a slab, 5 runs (112 to 149 atoms): 53 to 477 s each on 16 vCPUs (AMD EPYC, Intel Xeon).", "rev-vdW-DF2 single point on a slab, with a search for lower electronic states, 4 runs (112 to 149 atoms): 47 to 405 s each on 16 vCPUs (AMD EPYC, Intel Xeon).", "r²SCAN+rVV10 single point on a slab, with a search for lower electronic states, 2 runs (112 to 149 atoms): 153 to 308 s each on 16 vCPUs (AMD EPYC, Intel Xeon).", "optB88-vdW single point on a slab, with a search for lower electronic states, 2 runs (112 to 149 atoms): 37 to 101 s each on 16 vCPUs (AMD EPYC, Intel Xeon).", "RPBE single point on a slab, with a search for lower electronic states, 2 runs (112 to 149 atoms): 33 to 37 s each on 16 vCPUs (AMD EPYC).", "rev-vdW-DF2 force constants of an adsorbate by finite differences in the DFT code, 7 runs (149 atoms): 687 to 1,111 s each on 16 vCPUs (AMD EPYC, Intel Xeon)."]}